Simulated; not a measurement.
{"formula": "RbWBr6", "space_group": "C2/c", "property": "refractive index and optical absorption", "method": {"name": "r²SCAN+U+rVV10 by independent particles, moved to HSE06's gap, without excitons, local fields, phonons or spin–orbit coupling", "program": "dft", "known_error": "We have no test on magnets, and in our tests on 54 other crystals with direct gaps over 1.2 eV, it missed the refractive index measured below the gap by 3% on average."}, "notes": ["In a magnet one shift for all transitions is crude, and those within an ion's own shell, which colour many such crystals, are missing. If p, d or f levels of W form a band edge, spin–orbit coupling mixes them, which can brighten a weak or forbidden transition, though not one that parity forbids, and can shrink the spread between polarisations.", "Spin–orbit coupling, which is left out, may change the gap and this spectrum.", "The onsets share the error of HSE06's gap. In our one test on a magnet of a 4d or 5d metal HSE06's gap was about 2 eV wider than the measured one, and in 44 magnetic insulators of 3d metals it missed by 0.7 eV on average.", "Coordinates of k are in the reciprocal axes of the conventional cell.", "The remaining notes are on the crystal's structure and ground state.", "The magnetic orders were compared without spin–orbit coupling, which is strong on W, and can change which is lowest.", "r²SCAN+U+rVV10 can choose the wrong magnetic order, or give one to a crystal that really has none."], "caution": "The crystal's structure or ground state is in some doubt; see the notes after the results.", "values": {"refractive_index_at_long_wavelengths": 2.42, "electronic_permittivity": 5.83, "refractive_index_at_589_nm": 2.26, "refractive_index_at_589_nm_by_polarisation": {"at 9° from a": 2.14, "along b": 2.16, "nearly perpendicular to the ab plane": 2.48}, "birefringence_at_long_wavelengths": 0.153, "birefringence_at_589_nm": 0.339, "abbe_number": null, "onset_of_direct_absorption_at_1_per_μm_eV": 1.27, "onset_above_band_gap_eV": 0.31, "onset_of_direct_absorption_at_10_per_μm_eV": 1.71, "direct_absorption_at_589_nm_per_μm": 16, "efficiency_of_an_ideal_solar_cell_0.5_μm_thick_by_direct_absorption_percent": 23.8}, "structure": {"cell": {"a": 12.279, "b": 6.532, "c": 12.557, "beta": 101.43}, "sites": [["Rb", "4e", 0, 0.0852, 0.25], ["W", "4c", 0.25, 0.25, 0], ["Br", "8f", 0.0753, 0.4017, 0.8952], ["Br", "8f", 0.1462, 0.0665, 0.5331], ["Br", "8f", 0.211, 0.4076, 0.1711]], "relaxed_in": "r²SCAN+U+rVV10 (U = 3 eV on W)", "starting_structure": "a guess, made by putting other elements into another crystal's structure, and relaxing or resizing it with learned potentials"}, "ground_state": {"method": "r²SCAN+U+rVV10", "program": "dft", "energy_above_hull_meV_per_atom": 2, "magnetic_order": "ferromagnetic", "kind_of_order_is_decided_in_this_method": false}, "notes_on_the_results": {"notes": ["Every transition is moved up by 0.08 eV, which makes the least direct gap 1.01 eV, as in HSE06. The band gap in HSE06 is 0.95 eV, and without phonons nothing is absorbed between the two.", "The transition across r²SCAN+U+rVV10's least direct gap, at the zone-boundary point k = (1, 0, 0), is forbidden or nearly so: its Kane energy 2|p|²/m is under 0.01 eV. The first transition at that point whose mean Kane energy is 1 eV or more lies 1.33 eV higher.", "Some polarisation reaches 1 per μm at 1.17 eV, and at 1.30 eV all of them do, a spread of 0.13 eV. The first polarisation lies along b and the last at 26° from c, 90° apart.", "Up to 8 eV, the mean ε₂, smoothed by 0.1 eV, has peaks of 4.5 at 1.9 eV, 4.3 at 2.6 eV, 3.7 at 5.2 eV and 4.2 at 6.8 eV.", "Light of 589 nm lies above the direct gap, so the index there is the real part of a complex one, which we haven't tested and which can change fast with the wavelength. The mean index doesn't rise from 656 nm to 486, where it is 2.59 and 2.40, so it has no Abbe number.", "Sunlight (AM1.5G) offers 50.7 mA/cm² above the band gap of 0.95 eV, of which a film 500 nm thick on a mirror, with no reflection at its front, absorbs 39.1 by direct transitions. With only the radiative loss of a perfect absorber with that gap, a film's efficiency would be 23.8%.", "The remaining notes are on the crystal's structure and ground state.", "The magnetic order is undecided, since the lowest states are too close to rank with confidence.", "The gap depends on the order: in r²SCAN+U+rVV10 and on the same k-points, another state, with opposed spins and no net moment, has a gap that is 0.20 eV wider.", "The gap in r²SCAN+U+rVV10 may be too narrow, but a U on Mo or W can also open a gap in a crystal that is really a metal."]}, "run_times": {"this_property": ["HSE06 single point with band energies, 2 runs (16 atoms, 24 k-points, bands at 3 k-points, spin-polarised): 55 to 82 s each on 32 vCPUs (Intel Xeon).", "PBEsol+U single point, 2 runs (16 atoms, 9 k-points, spin-polarised): 12 to 17 s each on 4 vCPUs (Intel Xeon).", "PBEsol+U search for the lowest filling of the orbitals (16 atoms, 9 k-points, spin-polarised, light settings): 3.2 min on 4 vCPUs (Intel Xeon).", "r²SCAN+U+rVV10 single point with independent-particle optics (16 atoms, 80 k-points, 40-point k-mesh for the optics, 162 bands, k·p interpolation between the k-points, spin-polarised): 2.0 min on 16 vCPUs (Intel Xeon).", "r²SCAN+U+rVV10 single point with independent-particle optics (16 atoms, 80 k-points, 1 k-point for the optics, 36 empty bands, spin-polarised): 81 s on 16 vCPUs (Intel Xeon).", "Together these used 2.4 vCPU-hours."]}}